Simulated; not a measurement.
{"formula": "Au7P10I", "space_group": "P-31m", "property": "effective masses", "method": {"name": "r²SCAN without spin–orbit coupling or phonons, as the bare bands' conductivity masses, averaged over each edge's carriers at 300 K", "program": "The DFT code and BoltzTraP2 26.3.1", "known_error": "In our tests against HSE06 with spin–orbit coupling, r²SCAN's mean masses were 8% off for the electrons of 12 semiconductors and 13% off for the holes of nine, which were mostly too light."}, "notes": ["A carrier's mass is the harmonic mean over directions.", "The distance to the next band is the least at one k-point, among the states within 0.1 eV of the edge.", "Spin–orbit coupling on its heavy atoms can change the masses markedly.", "Coordinates of k are in the reciprocal axes of the conventional cell.", "The remaining notes are on the crystal's structure and ground state.", "With spin–orbit coupling a gap in r²SCAN is usually too narrow, so it needn't be nearer the real one than the gap without."], "caution": "The crystal's structure or ground state is in some doubt; see the notes after the results.", "structure": {"cell": {"a": 6.236, "c": 11.148}, "sites": [["Au", "2c", "1/3", "2/3", 0], ["Au", "2e", 0, 0, 0.2782], ["Au", "3g", 0.5, 0, 0.5], ["P", "4h", "1/3", "2/3", 0.2079], ["P", "6k", 0.375, 0, 0.301], ["I", "1a", 0, 0, 0]], "relaxed_in": "r²SCAN", "starting_structure": "a measured one from the Crystallography Open Database"}, "values": {"electron_mass_mₑ": 0.43, "electron_masses_by_direction_mₑ": {"in the ab plane": 0.63, "along c": 0.26}, "electron_density_of_states_mass_mₑ": 0.53, "effective_density_of_conduction_states_at_300_K_per_cm3": 9.7e+18, "conduction_bottom_at": "Γ", "distance_to_the_next_conduction_band_eV": 1.13, "hole_mass_mₑ": 0.67, "hole_masses_by_direction_mₑ": {"in the ab plane": 0.46, "along c": 7.7}, "hole_density_of_states_mass_mₑ": 3.3, "effective_density_of_valence_states_at_300_K_per_cm3": 1.5e+20, "valence_top_at": "near k = (0.48, 0.04, 0.16)", "distance_to_the_next_valence_band_eV": 0.0}, "ground_state": {"method": "r²SCAN", "program": "dft", "energy_above_hull_meV_per_atom": 0, "magnetic_order": "none"}, "notes_on_the_results": {"notes": ["The remaining notes are on the crystal's structure and ground state.", "In our tests on compounds of Rh, Ir, Pd, Pt or Au with oxygen or a halogen, so narrow a gap in r²SCAN was typically 45 to 65% narrower than HSE06's, which may itself be too wide."]}, "run_times": {"this_property": ["r²SCAN single point with band energies, 6 runs (18 atoms, 75 k-points): from 14 s (bands at 28 k-points) to 63 s (bands at 320 k-points) on 16 vCPUs, summing to 4.6 min.", "r²SCAN single point with band energies (18 atoms, 75 k-points, bands at 1 k-point): 14 s on 4 vCPUs (AMD EPYC).", "BoltzTraP2, band interpolation and Boltzmann transport (18 atoms, 4 bands, 660 irreducible k-points): 24 s on 4 vCPUs (AMD EPYC).", "Together these used 76 vCPU-minutes."]}}